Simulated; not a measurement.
{"formula": "Mg3TiPd4", "space_group": "P4/mmm", "property": "relaxed structure and formation energy", "method": {"name": "r²SCAN", "program": "dft", "known_error": "On alloys and other crystals with few anions or none in our tests, it missed measured formation enthalpies by 0.05 eV per atom and volumes by 1.5% on average. Its competing phases and elements may have used one too. Put on one zero, their energies agreed within 0.13 meV per atom in nine of ten, but about one magnetic run in fifty ended in another state."}, "notes": ["A learned potential took the relaxation's first steps, and DFT finished it. No distortion of lower symmetry was looked for, except any that an order of spins or orbitals brings, so the crystal may be unstable against one.", "The hull is built from a list of measured and predicted phases of these elements, in the same method. Most of those were relaxed by a learned potential and then loosely by DFT, which in a few left the potential's cell as it was.", "In our tests the cohesive energies of 22 transition metals missed by 0.4 eV per atom on average, and a compound carries its elements' errors in proportion.", "The states at the Fermi level are averaged over about 0.1 eV.", "A label such as Mg1 counts that element's sites, in the structure's order.", "Our list of phases has no other structure of this formula, so none was compared."], "structure": {"cell": {"a": 3.127, "c": 12.975}, "sites": [["Mg", "1a", 0, 0, 0], ["Mg", "2g", 0, 0, 0.2496], ["Ti", "1b", 0, 0, 0.5], ["Pd", "2h", 0.5, 0.5, 0.1254], ["Pd", "2h", 0.5, 0.5, 0.3839]], "relaxed_in": "r²SCAN", "before_relaxation": {"source": "a calculated one from the Alexandria database", "space_group": "P4/mmm", "cell": {"a": 3.152, "c": 13.006}, "sites": [["Mg", "1a", 0, 0, 0], ["Mg", "2g", 0, 0, 0.2481], ["Ti", "1b", 0, 0, 0.5], ["Pd", "2h", 0.5, 0.5, 0.1251], ["Pd", "2h", 0.5, 0.5, 0.3816]]}}, "values": {"formation_energy_eV_per_atom": -0.67, "energy_above_hull_meV_per_atom": 7, "cohesive_energy_eV_per_atom": 3.95, "band_gap_eV": 0.0, "states_at_fermi_level_per_eV_per_atom": 0.6, "unenhanced_sommerfeld_coefficient_mJ_per_K2_per_mol_of_atoms": 1.41, "density_g_per_cm3": 7.15, "volume_Å3_per_atom": 15.86, "magnetic_order": "none", "dimensions_of_bonding": 3, "is_polar": false, "nearest_neighbours_Å": {"Ti–Pd": 2.68, "Mg–Pd": 2.74}, "neighbours": {"Mg1": "8 Pd at 2.75 Å and 4 Mg at 3.13 Å", "Mg2": "8 Pd (4 at 2.74 and 4 at 2.81 Å) and 4 Mg at 3.13 Å", "Ti": "8 Pd at 2.68 Å and 4 Ti at 3.13 Å", "Pd1": "8 Mg (4 at 2.74 and 4 at 2.75 Å) and 4 Pd at 3.13 Å", "Pd2": "4 Ti at 2.68 Å, 4 Mg at 2.81 Å and 5 Pd (1 at 3.01 and 4 at 3.13 Å)"}, "shortest_distances_of_other_pairs_Å": {"Mg–Ti": 3.25}, "lowest_mixture_of_other_formulas": [{"formula": "MgPd", "space_group": "Pm-3m", "share_of_atoms": 0.75, "formation_energy_eV_per_atom": -0.717, "structure_is_from": "the Materials Project"}, {"formula": "Ti2Pd3", "space_group": "Cmcm", "share_of_atoms": 0.156, "formation_energy_eV_per_atom": -0.616, "structure_is_from": "the Materials Project"}, {"formula": "Ti2Pd", "space_group": "I4/mmm", "share_of_atoms": 0.094, "formation_energy_eV_per_atom": -0.453, "structure_is_from": "the Materials Project"}], "energy_above_that_mixture_meV_per_atom": 7}, "notes_on_the_results": {"notes": ["The formation energy is relative to hcp Mg, ω-Ti (lower in r²SCAN than its usual form) and fcc Pd (ferromagnetic in r²SCAN, unlike the real metal; the moments lower it by about 10 meV per atom).", "The relaxed crystal is itself among the listed phases, one from Alexandria.", "No lower state came from starting with parallel or opposed spins."]}, "run_times": {"relaxation_and_ground_state": ["The learned potential PET-MAD, first guess at the structure, which DFT may not use (8 atoms): 12 s on 4 vCPUs (AMD EPYC).", "r²SCAN single point, 9 runs: from 8 s (8 atoms, 256 k-points, spin-polarised, light settings) to 25 s (16 atoms, 128 k-points, spin-polarised, light settings) on 4 vCPUs (AMD EPYC), summing to 2.3 min.", "r²SCAN single point (16 atoms, 128 k-points, spin-polarised, light settings): 12 s on 16 vCPUs (AMD EPYC).", "r²SCAN relaxation (8 atoms, 288 k-points, 5 steps): 20 s on 4 vCPUs (AMD EPYC).", "r²SCAN relaxation (8 atoms, 676 k-points, 6 steps): 14 s on 16 vCPUs (AMD EPYC).", "r²SCAN single point with band energies (8 atoms, 324 k-points, bands at 198 k-points): 32 s on 4 vCPUs (AMD EPYC).", "Together these used 21 vCPU-minutes."]}}